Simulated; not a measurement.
{"material": "Pt(111) on ReO₃(110) (rhenium trioxide structure)", "family": "metal films on metallic oxides", "design": {"metal": "Pt(111)", "substrate": "ReO3(110)"}, "interface": "Pt(111) on ReO₃(110) (rhenium trioxide structure)", "metal_structure": "fcc", "model": "A clean film on a clean face, at 0 K. It is strained to a common cell with at least six of its atoms to a layer, and never to a smaller one or a multiple of that, even where the two lattices match, so it usually meets the face at many different sites. The work of adhesion is the work to part them, or twice the metal's surface energy if that is less. The contact angle follows from it by the Young–Dupré equation.", "method": "r²SCAN+rVV10 with PAW at 450 eV, in the DFT code. The learned potential PET-MAD searched for the face's reconstruction and the film's placing, and DFT relaxed the lowest that it found, with the ceramic's lower half held and the film's outer layers rigid. There is no dipole correction. The ceramic's surface energy is that of the lowest reconstruction that PET-MAD found in short searches of the face's smallest cell and of larger ones, by r²SCAN+rVV10, with its own PAW datasets and a smooth cutoff centred on 540 eV. It was relaxed on the slab's top, and the underside's share was taken off, so that the value is for a slab with it on both faces. A longer search might lower it. Each material's crystal, the ceramic's surface energy, the metal's and an insulator's band edges were calculated once beforehand, and aren't among this design's timed runs. The crystals and edges are from the DFT code, and a surface energy whose method isn't given above is from the DFT code.", "check_against_measurements": {"summary": "No measurement of wetting was found for these crystals, so the values are unchecked. On insulating oxides and halides, the same method's changes were 0.73 J/m² off, against 0.84 for predicting none.", "properties": {}}, "known_limit": "There is no Hubbard U, and no spin unless the metal is a magnet, so the oxide's metal ions at the cut face may be poorly described.", "warnings": ["This face is polar, so half of its outermost plane was moved to the slab's other side. A real one may be compensated otherwise."], "caution": "Some of these results are doubtful; see the notes after them.", "work_of_adhesion_J_per_m2": null, "work_to_part_J_per_m2": null, "work_to_part_before_sides_relax_J_per_m2": null, "work_to_part_by_PET_MAD_J_per_m2": null, "given_back_as_sides_relax_J_per_m2": null, "contact_angle_degrees": null, "metal_surface_energy_J_per_m2": 2.1, "ceramic_surface_energy_mean_of_both_faces_J_per_m2": 0.85, "first_layer_above_highest_ceramic_atom_angstrom": 2.09, "first_layer_to_nearest_ceramic_atom": {"Pt–O": {"least_angstrom": 2.08, "mean_angstrom": 2.87, "film_atoms": 12, "film_atoms_near_the_least": 4, "near_means_within_angstrom": 0.35}, "Pt–Re": {"least_angstrom": 3.82, "mean_angstrom": 4.23, "film_atoms": 12, "film_atoms_near_the_least": 4, "near_means_within_angstrom": 0.35}}, "in_the_top_angstrom_of_a_cell_of_the_bare_face": "1 O, for the reconstruction under the film", "area_angstrom2": 79.1, "film_principal_strains": [0.0373, -0.0472], "angle_as_laid_between_film_shortest_in_plane_bond_and_face_shortest_repeat_degrees": 27.9, "k_mesh": [5, 2, 1], "crystals": ["ReO₃ is indexed in Pm-3m, with a = 3.740 Å, as DFT relaxed it. It started from the Crystallography Open Database's entry 1010031, which PET-MAD relaxed first."], "structure_relaxed_by_PET_MAD": {"cell_angstrom": [[-5.29, 0.0, 0.0], [0.0, -14.961, 0.0], [0.0, 0.0, 31.236]], "elements": ["O", "O", "O", "O", "Re", "Re", "Re", "Re", "O", "O", "O", "O", "O", "O", "O", "O", "O", "O", "O", "O", "Re", "Re", "Re", "Re", "O", "O", "O", "O", "O", "O", "O", "O", "O", "O", "O", "O", "Re", "Re", "Re", "Re", "O", "O", "O", "O", "O", "O", "O", "O", "O", "O", "O", "O", "Re", "Re", "Re", "Re", "O", "O", "O", "O", "O", "O", "O", "O", "Pt", "Pt", "Pt", "Pt", "Pt", "Pt", "Pt", "Pt", "Pt", "Pt", "Pt", "Pt", "Pt", "Pt", "Pt", "Pt", "Pt", "Pt", "Pt", "Pt", "Pt", "Pt", "Pt", "Pt", "Pt", "Pt", "Pt", "Pt", "Pt", "Pt", "Pt", "Pt", "Pt", "Pt", "Pt", "Pt", "Pt", "Pt", "Pt", "Pt", "Pt", "Pt", "Pt", "Pt", "Pt", "Pt", "Pt", "Pt"], "positions_angstrom": [[-0.023, -11.22, 5.5], [-0.023, -7.48, 5.5], [-0.023, -3.739, 5.5], [-0.023, -14.96, 5.5], [-5.28, -11.224, 7.196], [-5.28, -7.484, 7.196], [-5.28, -3.743, 7.196], [-5.28, -0.003, 7.196], [-5.279, -9.351, 7.261], [-5.279, -5.611, 7.261], [-5.279, -1.871, 7.261], [-5.279, -13.092, 7.261], [-3.839, -11.221, 8.269], [-3.839, -7.48, 8.269], [-3.839, -3.74, 8.269], [-3.839, -14.961, 8.269], [-1.383, -11.221, 8.324], [-1.383, -7.48, 8.324], [-1.383, -3.74, 8.324], [-1.383, -14.961, 8.324], [-2.642, -11.221, 9.772], [-2.642, -7.48, 9.772], [-2.642, -3.74, 9.772], [-2.642, -14.961, 9.772], [-2.646, -9.35, 9.753], [-2.646, -5.61, 9.753], [-2.646, -1.87, 9.753], [-2.646, -13.091, 9.753], [-1.322, -11.221, 11.059], [-1.322, -7.481, 11.059], [-1.322, -3.74, 11.059], [-1.322, 0.0, 11.059], [-3.967, -11.221, 11.059], [-3.967, -7.481, 11.059], [-3.967, -3.74, 11.059], [-3.967, 0.0, 11.059], [-0.006, -11.211, 12.359], [-0.006, -7.495, 12.358], [0.003, -3.73, 12.358], [0.004, -0.015, 12.357], [-5.303, -9.354, 12.329], [-5.292, -5.613, 12.461], [-5.267, -1.873, 12.331], [-5.293, -13.094, 12.461], [-4.023, -11.111, 13.788], [-4.024, -7.602, 13.789], [-4.075, -3.663, 13.868], [-4.07, -15.051, 13.861], [-1.254, -11.13, 13.833], [-1.258, -7.581, 13.828], [-1.3, -3.621, 13.761], [-1.294, -15.091, 13.764], [-2.678, -11.234, 14.955], [-2.679, -7.477, 14.955], [-2.622, -3.754, 14.952], [-2.621, -14.957, 14.949], [-2.64, -9.355, 15.18], [-2.64, -5.615, 14.729], [-2.664, -1.874, 15.172], [-2.641, -13.096, 14.724], [-3.038, -11.488, 16.665], [-3.041, -7.222, 16.664], [-2.291, -3.995, 16.669], [-2.291, 0.259, 16.664], [-1.982, -9.444, 18.808], [-4.651, -9.426, 18.783], [-3.329, -11.904, 18.741], [-1.994, -14.505, 18.748], [-5.964, -11.881, 18.775], [-4.653, -14.409, 18.775], [-3.338, -16.923, 18.81], [-1.989, -19.384, 18.742], [-5.96, -16.905, 18.785], [-4.647, -19.361, 18.776], [-3.326, -7.026, 18.745], [-5.96, -6.928, 18.774], [-1.99, -7.204, 21.141], [-4.616, -7.194, 21.103], [-3.315, -9.693, 21.168], [-1.991, -12.19, 21.136], [-5.957, -9.699, 21.162], [-4.616, -12.197, 21.095], [-3.332, -14.684, 21.142], [-2.006, -17.174, 21.169], [-5.995, -14.675, 21.106], [-4.654, -17.18, 21.164], [-3.331, -19.671, 21.136], [-5.995, -19.68, 21.096], [-1.998, -5.052, 23.47], [-4.643, -5.052, 23.47], [-3.32, -7.545, 23.47], [-1.998, -10.039, 23.47], [-5.965, -7.545, 23.47], [-4.643, -10.039, 23.47], [-3.32, -12.532, 23.47], [-1.998, -15.026, 23.47], [-5.965, -12.532, 23.47], [-4.643, -15.026, 23.47], [-3.32, -17.52, 23.47], [-5.965, -17.52, 23.47], [-1.998, -8.376, 25.736], [-4.643, -8.376, 25.736], [-3.32, -10.87, 25.736], [-1.998, -13.364, 25.736], [-5.965, -10.87, 25.736], [-4.643, -13.364, 25.736], [-3.32, -15.857, 25.736], [-1.998, -18.351, 25.736], [-5.965, -15.857, 25.736], [-4.643, -18.351, 25.736], [-3.32, -5.883, 25.736], [-5.965, -5.883, 25.736]]}, "structure_relaxed_by_DFT": {"cell_angstrom": [[-5.29, 0.0, 0.0], [0.0, -14.961, 0.0], [0.0, 0.0, 31.236]], "elements": ["O", "O", "O", "O", "Re", "Re", "Re", "Re", "O", "O", "O", "O", "O", "O", "O", "O", "O", "O", "O", "O", "Re", "Re", "Re", "Re", "O", "O", "O", "O", "O", "O", "O", "O", "O", "O", "O", "O", "Re", "Re", "Re", "Re", "O", "O", "O", "O", "O", "O", "O", "O", "O", "O", "O", "O", "Re", "Re", "Re", "Re", "O", "O", "O", "O", "O", "O", "O", "O", "Pt", "Pt", "Pt", "Pt", "Pt", "Pt", "Pt", "Pt", "Pt", "Pt", "Pt", "Pt", "Pt", "Pt", "Pt", "Pt", "Pt", "Pt", "Pt", "Pt", "Pt", "Pt", "Pt", "Pt", "Pt", "Pt", "Pt", "Pt", "Pt", "Pt", "Pt", "Pt", "Pt", "Pt", "Pt", "Pt", "Pt", "Pt", "Pt", "Pt", "Pt", "Pt", "Pt", "Pt", "Pt", "Pt", "Pt", "Pt"], "positions_angstrom": [[-0.023, -11.22, 5.5], [-0.023, -7.48, 5.5], [-0.023, -3.739, 5.5], [-0.023, -14.96, 5.5], [-5.28, -11.224, 7.196], [-5.28, -7.484, 7.196], [-5.28, -3.743, 7.196], [-5.28, -0.003, 7.196], [-5.279, -9.351, 7.261], [-5.279, -5.611, 7.261], [-5.279, -1.871, 7.261], [-5.279, -13.092, 7.261], [-3.839, -11.221, 8.269], [-3.839, -7.48, 8.269], [-3.839, -3.74, 8.269], [-3.839, -14.961, 8.269], [-1.383, -11.221, 8.324], [-1.383, -7.48, 8.324], [-1.383, -3.74, 8.324], [-1.383, -14.961, 8.324], [-2.642, -11.221, 9.772], [-2.642, -7.48, 9.772], [-2.642, -3.74, 9.772], [-2.642, -14.961, 9.772], [-2.646, -9.35, 9.753], [-2.646, -5.61, 9.753], [-2.646, -1.87, 9.753], [-2.646, -13.091, 9.753], [-1.322, -11.221, 11.059], [-1.322, -7.481, 11.059], [-1.322, -3.74, 11.059], [-1.322, 0.0, 11.059], [-3.967, -11.221, 11.059], [-3.967, -7.481, 11.059], [-3.967, -3.74, 11.059], [-3.967, 0.0, 11.059], [-0.007, -11.208, 12.356], [-0.007, -7.495, 12.355], [0.007, -3.727, 12.357], [0.006, -0.014, 12.355], [-5.308, -9.351, 12.309], [-5.29, -5.611, 12.457], [-5.268, -1.87, 12.311], [-5.29, -13.091, 12.457], [-3.993, -11.079, 13.756], [-3.992, -7.62, 13.754], [-4.036, -3.639, 13.826], [-4.044, -15.064, 13.83], [-1.262, -11.116, 13.819], [-1.261, -7.587, 13.817], [-1.303, -3.598, 13.752], [-1.31, -15.102, 13.744], [-2.681, -11.225, 14.94], [-2.68, -7.475, 14.938], [-2.612, -3.745, 14.939], [-2.615, -14.955, 14.935], [-2.639, -9.35, 15.244], [-2.639, -5.61, 14.674], [-2.655, -1.868, 15.24], [-2.648, -13.09, 14.672], [-3.05, -11.528, 16.63], [-3.065, -7.167, 16.623], [-2.251, -4.045, 16.631], [-2.239, 0.313, 16.623], [-1.971, -9.4, 18.744], [-4.638, -9.347, 18.73], [-3.3, -11.875, 18.676], [-2.021, -14.448, 18.68], [-5.937, -11.806, 18.758], [-4.674, -14.32, 18.754], [-3.344, -16.88, 18.744], [-2.015, -19.355, 18.678], [-5.967, -16.827, 18.731], [-4.667, -19.286, 18.758], [-3.294, -6.968, 18.679], [-5.93, -6.84, 18.754], [-1.989, -7.194, 21.072], [-4.608, -7.178, 21.055], [-3.31, -9.683, 21.082], [-1.986, -12.173, 21.066], [-5.953, -9.678, 21.088], [-4.605, -12.179, 21.044], [-3.326, -14.675, 21.072], [-2.005, -17.164, 21.082], [-5.996, -14.658, 21.056], [-4.652, -17.158, 21.088], [-3.329, -19.654, 21.065], [-5.999, -19.66, 21.045], [-1.996, -5.071, 23.375], [-4.641, -5.071, 23.375], [-3.319, -7.565, 23.375], [-1.996, -10.058, 23.375], [-5.964, -7.565, 23.375], [-4.641, -10.058, 23.375], [-3.319, -12.552, 23.375], [-1.996, -15.045, 23.375], [-5.964, -12.552, 23.375], [-4.641, -15.045, 23.375], [-3.319, -17.539, 23.375], [-5.964, -17.539, 23.375], [-1.996, -8.396, 25.641], [-4.641, -8.396, 25.641], [-3.319, -10.889, 25.641], [-1.996, -13.383, 25.641], [-5.964, -10.889, 25.641], [-4.641, -13.383, 25.641], [-3.319, -15.876, 25.641], [-1.996, -18.37, 25.641], [-5.964, -15.876, 25.641], [-4.641, -18.37, 25.641], [-3.319, -5.902, 25.641], [-5.964, -5.902, 25.641]]}, "notes_on_the_results": {"warnings": ["The film wasn't laid on the reconstruction whose surface energy is given, but on a costlier one. On the lower one its height, its structure and any barrier could differ a good deal."], "why_null": "Values of work_of_adhesion_J_per_m2, work_to_part_J_per_m2, work_to_part_before_sides_relax_J_per_m2, work_to_part_by_PET_MAD_J_per_m2, given_back_as_sides_relax_J_per_m2 and contact_angle_degrees that aren't known to be sound are left out."}, "run_times": ["search of a film's placings with PET-MAD (112 atoms): 116 s on 16 vCPUs (AMD EPYC).", "r²SCAN+rVV10 relaxation of a slab, 5 runs (48 to 112 atoms): 26 to 430 s each on 16 vCPUs (AMD EPYC, Intel Xeon)."]}